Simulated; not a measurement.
{"formula": "C5H14Cl4N3Sb", "space_group": "P-1", "property": "band gap under pressure", "method": {"name": "r²SCAN+rVV10, from cells of slightly less and more volume with the shape and atoms relaxed, at 0 K", "program": "dft", "known_error": "In our tests of r²SCAN on nine mostly stiff crystals without moments, the gap's dE/d ln V was on average 1.0 eV from the measured one and its dE/dP 7 meV per GPa, though a soft crystal's error per GPa can be many times that."}, "notes": ["Its molecules, chains or layers are only weakly bound to one another, so the modulus, and any slope per GPa, is rough.", "The slopes leave out spin–orbit coupling, which can change them.", "The remaining notes are on the crystal's structure and ground state.", "In a crystal of molecules, the gap in r²SCAN+rVV10 was typically 35 to 45% narrower than by G₀W₀ in our tests.", "With spin–orbit coupling a gap in r²SCAN+rVV10 is usually too narrow, so it needn't be nearer the real one than the gap without."], "values": {"gap_slope_with_pressure_meV_per_GPa": -111, "gap_slope_with_log_volume_eV": 1.32, "least_direct_gap_slope_with_log_volume_eV": 1.01, "hydrostatic_bulk_modulus_GPa": 11.9}, "structure": {"cell": {"a": 7.745, "b": 8.792, "c": 10.295, "alpha": 100.89, "beta": 104.56, "gamma": 104.03}, "sites": [["N", "2i", 0.0299, 0.0819, 0.2673], ["N", "2i", 0.0912, 0.8738, 0.1299], ["N", "2i", 0.1813, 0.1756, 0.8048], ["H", "2i", 0.0302, 0.6432, 0.1688], ["H", "2i", 0.0657, 0.8662, 0.7099], ["H", "2i", 0.0749, 0.6474, 0.0069], ["H", "2i", 0.1639, 0.1538, 0.2966], ["H", "2i", 0.1708, 0.0627, 0.6025], ["H", "2i", 0.2367, 0.9287, 0.9925], ["H", "2i", 0.1915, 0.0974, 0.088], ["H", "2i", 0.2315, 0.3265, 1.0042], ["H", "2i", 0.2602, 0.725, 0.1674], ["H", "2i", 0.3561, 0.2454, 0.6894], ["H", "2i", 0.299, 0.4299, 0.8833], ["H", "2i", 0.3688, 1.0211, 0.1703], ["H", "2i", 0.3677, 0.0632, 0.7361], ["H", "2i", 0.4324, 0.3117, 0.9585], ["Sb", "2i", 0.3123, 0.5916, 0.5634], ["C", "2i", 0.0196, 0.0743, 0.802], ["C", "2i", 0.1134, 0.7121, 0.1166], ["C", "2i", 0.2304, 0.9874, 0.0938], ["C", "2i", 0.2737, 0.1332, 0.7025], ["C", "2i", 0.2908, 0.3196, 0.919], ["Cl", "2i", 0.0481, 0.6908, 0.4507], ["Cl", "2i", 0.3009, 0.7232, 0.7969], ["Cl", "2i", 0.3466, 0.4556, 0.2957], ["Cl", "2i", 0.4817, 0.1628, 0.4482]], "relaxed_in": "r²SCAN+rVV10", "starting_structure": "a measured one from the Crystallography Open Database"}, "ground_state": {"method": "r²SCAN+rVV10", "program": "dft", "energy_above_hull_meV_per_atom": 162, "band_gap_eV": 3.91, "band_gap_with_spin_orbit_eV": 3.77, "magnetic_order": "none"}, "notes_on_the_results": {"notes": ["With 2% less and more volume (steps of 0.02 in ln V), and the shape and atoms relaxed, the pressure changes by +0.26 and −0.22 GPa, which is a bulk modulus of 11.9 GPa. Each 1% of volume changes a by 0.25%, b by 0.43% and c by 0.39%, and the angles too.", "The r²SCAN+rVV10 gap changes by −26 meV when squeezed and by +27 meV when stretched, so dE/d ln V is 1.32 eV and dE/dP is −110.9 meV per GPa.", "The least direct gap changes by −21 meV when squeezed and by +19 meV when stretched, so its dE/d ln V is 1.01 eV and its dE/dP is −84.7 meV per GPa."]}, "run_times": {"this_property": ["r²SCAN+rVV10 relaxation in a fixed cell, 11 runs (54 atoms, 72 k-points): from 30 s (1 step) to 4.7 min (12 steps) on 16 vCPUs (Intel Xeon), summing to 26 min.", "r²SCAN+rVV10 single point with band energies, 3 runs (54 atoms, 18 k-points, bands at 66 k-points): 38 to 48 s each on 16 vCPUs (Intel Xeon), summing to 2.2 min.", "Together these used 7.6 vCPU-hours."]}}